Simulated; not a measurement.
{"formula": "LaCuGa", "space_group": "P-6m2", "property": "optical response and colour of a metal", "method": {"name": "r²SCAN", "program": "dft", "known_error": "In our tests on 21 metals, its reflectance near 633 nm missed the measured one by 4 percentage points in the median, but by 19 to 28 in copper, TiN and AuAl₂, and in an earlier test by 38 in VN."}, "notes": ["The spectrum is that of independent particles, without local fields or spin–orbit coupling. The free electrons' damping isn't calculated, but taken as 0.1 eV. The transitions between bands are smeared by 0.1 eV, and their lifetimes, which would smooth peaks and dips, are left out.", "A reflectance is a flat surface's at normal incidence, and the colour is that of its mirror reflection in daylight. They and ε are means over polarisations. The film is free-standing and has that mean ε, and the sunlight is AM1.5G. The sphere is far smaller than the wavelength, and a value for a range is a mean over photon energy.", "r²SCAN puts the filled d bands of Cu too high, so any transitions from them begin too low, in a true metal by some tenths of an eV. r²SCAN misplaces the f levels of La, so the transitions from or to them are unreliable.", "The lowest plasmon is taken as the first energy at which ε₁ rises through zero with an ε₂ under 2, or under 5 if that zero is sharp. The strongest peak of energy loss can lie far higher. Over 8 eV ε₁ often grazes zero, so the plasmon can be many eV wide, and another zero could have counted. Its energy hasn't been tested against measurement."], "values": {"unscreened_plasma_energy_of_free_electrons_eV": 3.06, "polarisation_of_plasmon_and_onset": "none, as they are those of the mean ε", "lowest_plasmon_eV": 12.66, "interband_onset_eV": null, "reflectance_percent": {"450 nm": 50, "550 nm": 47, "633 nm": 56, "650 nm": 58}, "permittivity_at_633_nm": {"ε1": -4.7, "ε2": 14}, "interband_ε2": {"0.5 eV": 57, "0.75 eV": 34, "1 eV": 28, "1.25 eV": 30, "1.5 eV": 26, "2 eV": 13, "3 eV": 9.4, "5 eV": 8.9}, "plasmonic_quality_−ε1/ε2_at_633_nm": 0.33, "colour_CIELAB": {"L*": 75, "a*": 4, "b*": -1, "C*": 4}, "sunlight_absorbed_by_an_opaque_piece_percent": 44, "daylight_through_a_10_nm_film_percent": 32, "width_of_hyperbolic_range_eV": 0.0, "absorption_of_a_small_sphere_in_water_um2_per_um3": {"400 to 700 nm": 21, "700 to 1350 nm": 5.5}, "mean_interband_ε2_from_800_to_2500_nm": 32}, "structure": {"cell": {"a": 4.464, "c": 7.682}, "sites": [["La", "1a", 0, 0, 0], ["La", "1b", 0, 0, 0.5], ["Cu", "2h", "1/3", "2/3", 0.247], ["Ga", "2i", "2/3", "1/3", 0.259]], "relaxed_in": "r²SCAN", "starting_structure": "a calculated one from the Alexandria database"}, "ground_state": {"method": "r²SCAN", "program": "dft", "energy_above_hull_meV_per_atom": 20, "magnetic_order": "none"}, "notes_on_the_results": {"notes": ["The free electrons' plasma energy is 3.06 eV (3.0 across c and 3.1 along c). The mean ε₁ first rises through zero at 0.95 eV, but with an ε₂ of 29 that is too damped to count as a plasmon. The lowest zero that is sharp, or has little loss, is the plasmon at 12.66 eV.", "The mean ε₂ of the transitions between bands is already over 1 at 0.3 eV, the lowest energy that is looked at, so no onset is given. A clear window, in which it stays under 1 just above the plasmon, is looked for only where the plasmon lies under 5 eV.", "The absorption of a small sphere of it in water has no strong, clear peak between 0.5 and 5 eV, but rises to 56 μm² per μm³ by 5 eV. The sphere's plasmon needs ε₁ near −3.5 and a small ε₂.", "From 3.48 eV to 4.96 eV, ε₁ is negative for one polarisation and positive for another, and that is the widest of several such stretches. But to count as hyperbolic it has to be larger in size than ε₂ in both, and no such range is 0.05 eV wide. Within that stretch it comes nearest at 4.00 eV, where ε is 2.6 + 7.7i across c and −2.3 + 8.6i along c."]}, "run_times": {"this_property": ["r²SCAN single point with independent-particle optics (6 atoms, 600 k-points, 106 bands, k·p interpolation between the k-points): 98 s on 4 vCPUs (Intel Xeon)."]}}